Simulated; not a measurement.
{"formula": "CeN", "space_group": "Fm-3m", "property": "Bader charges", "method": {"name": "r²SCAN, with Bader's analysis of the density", "program": "our DFT code", "known_error": "In our tests on over 100 crystals, our DFT code's and VASP's mean charges of an element differed by 0.01 e in the median, and by about 0.3 e at most, in perchlorates, where our DFT code's match a calculation with all the electrons."}, "notes": ["A Bader charge is not an oxidation state: in a salt it's usually smaller, and in an alloy it also counts how the atoms share the space.", "Our own script averages the atoms' charges, and gives any maximum of the density on a bond between two like atoms of a non-metal or metalloid to those atoms.", "Electrons between the atoms, as in an electride, count as an atom's unless the density has a maximum there.", "The remaining notes are on the crystal's structure and ground state.", "r²SCAN leaves the 4f electron of trivalent Ce at the Fermi level, which can make an insulator a metal. A partly filled 4f shell has several states in r²SCAN, and a calculation can end in one that is up to 0.1 eV per atom above the lowest.", "r²SCAN can give a metal moments that are too large, or that the real one lacks, and can choose the wrong order."], "caution": "The crystal's structure or ground state is in some doubt; see the notes after the results.", "structure": {"cell": {"a": 5.08}, "sites": [["Ce", "4a", 0, 0, 0], ["N", "4b", 0.5, 0.5, 0.5]], "relaxed_in": "r²SCAN", "starting_structure": "a measured one from the Crystallography Open Database"}, "values": {"mean_charges_e": {"Ce": 1.76, "N": -1.76}, "mean_basin_volumes_Å3": {"Ce": 18.2, "N": 14.6}}, "ground_state": {"method": "r²SCAN", "program": "our DFT code", "energy_above_hull_meV_per_atom": 0, "magnetic_order": "ferromagnetic", "kind_of_order_is_decided_in_this_method": false}, "notes_on_the_results": {"notes": ["The remaining notes are on the crystal's structure and ground state.", "The magnetic order is undecided, since the lowest states are too close to rank with confidence."]}, "run_times": {"this_property": ["Our DFT code, r²SCAN single point with Bader charges (2 atoms, 20×20×20 k-mesh, spin-polarised): 22 s on 4 vCPUs (AMD EPYC)."]}}